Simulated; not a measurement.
{"material": "amorphous Be₀.₉Ti₀.₁O₀.₉₄N₀.₁ on GaN", "family": "amorphous insulators on GaN and silicon carbide", "design": {"channel": "GaN", "host": "Be", "guest": "Ti", "share": 0.1, "nitrogen": 0.1}, "what": "one cell of amorphous Be₀.₉Ti₀.₁O₀.₉₄N₀.₁", "formula": "Be64Ti7N8O66", "method": "Quenched from the melt with the learned potential PET-MAD, which also gave the vibrations, and relaxed with its cell in r²SCAN (our DFT code). The gap with vibrations is from one snapshot, so its difference from the gap at rest is noisy. A gap is at Γ. It passes over one filled level for every 20 anions, and up to as many empty ones that are spread over fewer than ten atoms. The optical permittivity is from r²SCAN in VASP.", "check_against_measurements": {"summary": "Barriers for holes were compared with 18 photoemission values from three groups, mostly of simple oxides on GaN. A change of insulator within one group's values was 0.63 eV off, against 1.03 eV for predicting no change, but among the metal oxides alone it was hardly better than predicting no change. Barriers for electrons failed the same check (1.6 eV off, no better than no change), and oxynitrides, the interface's own dipole and the other properties are unchecked.", "properties": {"barrier for holes": {"bar": "missed, with an error in a change of 0.63 eV, where 0.5 was allowed and predicting no change gives 1.03", "least_change_taken_as_resolved": "0.65 eV"}}, "failed": {"barrier for electrons": "an error in a change of 1.63 eV, against a bar of 0.50 and 1.60 for predicting no change"}}, "known_limit": "Against 12 measured cases on GaN and SiC, ten of this method's conduction edges were within about 0.8 eV, as often high as low. MgO's was about 3 eV too low, and that of an oxide of Al and Ti 1.5 eV too high. So a change in the barrier for electrons between insulators was no better than predicting none.", "caveats": ["By our own rule, a cell is partly crystallised if its cations' strongest Bragg peak is over half a perfect crystal's. Glassy ones have 0.15 to 0.4 of it, and some lie between.", "The hybrid's gaps of these glasses can miss those of real films by about 2 eV either way. Silica's is 9.9 eV against a measured 8.9 (Afanas'ev and Stesmans, 2000), and MgO's barriers on GaN are 2.3 eV for holes and 0.1 for electrons, against a measured 1.2 and 2.8 (Supardan and colleagues, 2019)."], "quench_ps": 15.6, "partly_crystallised": false, "density_g_cm3": 2.516, "optical_permittivity_zz": 3.083, "gap_ev": {"r2scan": 3.719, "hse06": 4.958, "dielectric_dependent_pbe0": 6.456, "dielectric_dependent_pbe0_with_vibrations": 6.517}, "cations": {"Be": {"anions_around": 3.438, "median_bond_angstrom": 1.607}, "Ti": {"anions_around": 5.0, "median_bond_angstrom": 1.904}}, "largest_force_left_ev_angstrom": 0.039, "structure_from_learned_potential": {"lattice_angstrom": [[11.117, 0.0, 0.0], [0.0, 11.117, 0.0], [0.0, 0.0, 11.117]], "sites_fractional": [["O", 0.0403, 0.8879, 0.6057], ["O", 0.9498, 0.9165, 0.0261], ["O", 0.4094, 0.4837, 0.8238], ["Be", 0.7181, 0.9197, 0.7679], ["O", 0.7244, 0.0591, 0.8228], ["O", 0.5569, 0.9198, 0.2083], ["Be", 0.9028, 0.3866, 0.4449], ["Be", 0.7882, 0.7604, 0.6243], ["O", 0.4637, 0.3, 0.1706], ["Be", 0.4078, 0.6124, 0.5236], ["Be", 0.5958, 0.2849, 0.2095], ["Be", 0.4366, 0.957, 0.1341], ["Be", 0.0363, 0.8248, 0.32], ["Ti", 0.03, 0.5453, 0.2828], ["Be", 0.6943, 0.1558, 0.7204], ["Be", 0.2348, 0.7739, 0.8906], ["Be", 0.0352, 0.7628, 0.6738], ["O", 0.5254, 0.611, 0.2016], ["Be", 0.3026, 0.5344, 0.9222], ["Be", 0.9228, 0.5391, 0.6597], ["O", 0.1187, 0.8587, 0.2103], ["Be", 0.2523, 0.9561, 0.7177], ["O", 0.6765, 0.3761, 0.277], ["O", 0.6656, 0.4712, 0.7083], ["Be", 0.2681, 0.9899, 0.9705], ["Be", 0.1992, 0.5593, 0.6096], ["Be", 0.7255, 0.4711, 0.0305], ["Be", 0.8009, 0.8691, 0.0071], ["O", 0.6631, 0.7415, 0.3344], ["Be", 0.6323, 0.7715, 0.8848], ["Be", 0.5741, 0.2013, 0.5753], ["O", 0.5711, 0.6658, 0.814], ["O", 0.5629, 0.9177, 0.4651], ["O", 0.0903, 0.694, 0.3572], ["O", 0.6679, 0.7107, 0.5817], ["Be", 0.6527, 0.6726, 0.2057], ["Be", 0.2738, 0.9133, 0.4838], ["O", 0.2499, 0.3062, 0.0976], ["Be", 0.0345, 0.8159, 0.0951], ["N", 0.7707, 0.8205, 0.8679], ["O", 0.4734, 0.2919, 0.9328], ["O", 0.4346, 0.6608, 0.6477], ["O", 0.9653, 0.4716, 0.7812], ["O", 0.2959, 0.6963, 0.1907], ["O", 0.6658, 0.1666, 0.1943], ["O", 0.4873, 0.0741, 0.0711], ["Be", 0.4728, 0.2286, 0.7998], ["O", 0.5865, 0.2552, 0.7221], ["Be", 0.0599, 0.9678, 0.4893], ["Ti", 0.0566, 0.6044, 0.0144], ["Be", 0.1506, 0.1904, 0.0397], ["O", 0.1624, 0.4791, 0.9199], ["O", 0.3109, 0.6653, 0.87], ["Be", 0.1594, 0.3183, 0.6337], ["Be", 0.6093, 0.0495, 0.1457], ["O", 0.3583, 0.4762, 0.2823], ["O", 0.3369, 0.9244, 0.6079], ["Be", 0.8316, 0.6642, 0.089], ["Be", 0.1838, 0.9784, 0.1677], ["O", 0.1254, 0.6722, 0.6108], ["O", 0.1984, 0.0821, 0.7218], ["O", 0.8334, 0.1658, 0.0097], ["O", 0.1077, 0.0783, 0.1144], ["Be", 0.0711, 0.1294, 0.7444], ["Be", 0.773, 0.4705, 0.2553], ["O", 0.0129, 0.1107, 0.5091], ["Be", 0.8577, 0.1304, 0.7975], ["Be", 0.6172, 0.5363, 0.8224], ["O", 0.3402, 0.2656, 0.743], ["Be", 0.3526, 0.3976, 0.1611], ["O", 0.4401, 0.0875, 0.8105], ["N", 0.9656, 0.0397, 0.7891], ["O", 0.201, 0.4461, 0.6883], ["Be", 0.6276, 0.6773, 0.4534], ["N", 0.5589, 0.8832, 0.728], ["N", 0.3027, 0.9326, 0.1011], ["Be", 0.3467, 0.4053, 0.7231], ["Ti", 0.8998, 0.0885, 0.3814], ["O", 0.3778, 0.5003, 0.0475], ["Be", 0.2937, 0.1451, 0.8037], ["Be", 0.9287, 0.3306, 0.6889], ["O", 0.2592, 0.1333, 0.9502], ["Be", 0.42, 0.6293, 0.7863], ["O", 0.2707, 0.7927, 0.4205], ["Be", 0.718, 0.2984, 0.3879], ["O", 0.7105, 0.9838, 0.0557], ["O", 0.8913, 0.6196, 0.9435], ["N", 0.2866, 0.903, 0.8519], ["O", 0.6158, 0.4806, 0.9501], ["Be", 0.7173, 0.9816, 0.534], ["O", 0.7988, 0.9061, 0.6353], ["N", 0.07, 0.4925, 0.1273], ["O", 0.5413, 0.8409, 0.9762], ["O", 0.4455, 0.1486, 0.5536], ["Be", 0.2586, 0.4831, 0.3784], ["Be", 0.2507, 0.7967, 0.1089], ["Be", 0.2241, 0.7504, 0.2968], ["O", 0.9764, 0.9266, 0.381], ["O", 0.7302, 0.7655, 0.102], ["O", 0.8818, 0.487, 0.3408], ["Ti", 0.3958, 0.2106, 0.0444], ["Be", 0.7928, 0.1422, 0.1444], ["Be", 0.5598, 0.7321, 0.6771], ["O", 0.125, 0.4505, 0.3634], ["O", 0.0483, 0.2795, 0.9961], ["Be", 0.4786, 0.4399, 0.95], ["Be", 0.1345, 0.3861, 0.0395], ["Be", 0.1551, 0.136, 0.4979], ["Be", 0.7438, 0.0746, 0.9569], ["O", 0.6524, 0.085, 0.6036], ["O", 0.4161, 0.3944, 0.5928], ["O", 0.1498, 0.7543, 0.0116], ["Be", 0.3946, 0.6023, 0.1516], ["Be", 0.9806, 0.921, 0.874], ["Be", 0.1015, 0.4248, 0.7969], ["Ti", 0.5651, 0.4469, 0.5647], ["O", 0.2216, 0.2526, 0.5328], ["O", 0.0142, 0.7952, 0.818], ["Be", 0.8892, 0.4883, 0.894], ["O", 0.2754, 0.5707, 0.4889], ["Be", 0.9101, 0.2816, 0.9886], ["O", 0.8891, 0.6763, 0.6773], ["Be", 0.602, 0.8673, 0.3378], ["Be", 0.6272, 0.8629, 0.0881], ["O", 0.1941, 0.0146, 0.4457], ["Be", 0.7008, 0.3382, 0.7378], ["Be", 0.9753, 0.0404, 0.1066], ["Ti", 0.4589, 0.9293, 0.8554], ["N", 0.8149, 0.2536, 0.738], ["O", 0.7559, 0.5536, 0.1461], ["Be", 0.9376, 0.9549, 0.6709], ["O", 0.8504, 0.2626, 0.4034], ["Be", 0.4851, 0.5376, 0.3127], ["O", 0.7627, 0.0235, 0.4119], ["Be", 0.8844, 0.7303, 0.8297], ["N", 0.5302, 0.5644, 0.4486], ["Be", 0.1821, 0.6965, 0.4808], ["O", 0.8985, 0.0893, 0.2116], ["O", 0.835, 0.3989, 0.9802], ["O", 0.0625, 0.2754, 0.7232], ["Ti", 0.4928, 0.9857, 0.5942], ["O", 0.9632, 0.6995, 0.1404], ["O", 0.6274, 0.3093, 0.4939], ["O", 0.9237, 0.4274, 0.5743], ["Be", 0.353, 0.2478, 0.5892]]}, "structure_after_r2scan": {"lattice_angstrom": [[11.021, 0.052, 0.004], [0.052, 11.191, -0.133], [0.004, -0.133, 11.129]], "sites_fractional": [["O", 0.0821, 0.8993, 0.6242], ["O", 0.9407, 0.9172, 0.0231], ["O", 0.4086, 0.4857, 0.8203], ["Be", 0.7203, 0.9199, 0.7735], ["O", 0.7296, 0.0606, 0.8295], ["O", 0.5444, 0.9176, 0.2008], ["Be", 0.9084, 0.3842, 0.443], ["Be", 0.7873, 0.7553, 0.6273], ["O", 0.4679, 0.3102, 0.1653], ["Be", 0.4058, 0.6137, 0.5209], ["Be", 0.5957, 0.2849, 0.2127], ["Be", 0.4235, 0.9643, 0.1313], ["Be", 0.0475, 0.8252, 0.3185], ["Ti", 0.0311, 0.5451, 0.2858], ["Be", 0.6952, 0.1537, 0.7279], ["Be", 0.2355, 0.7778, 0.8965], ["Be", 0.0679, 0.7747, 0.6836], ["O", 0.522, 0.6105, 0.1981], ["Be", 0.3001, 0.5384, 0.9188], ["Be", 0.9108, 0.5311, 0.6658], ["O", 0.1081, 0.8695, 0.2019], ["Be", 0.2284, 0.9533, 0.707], ["O", 0.6828, 0.3731, 0.2768], ["O", 0.6638, 0.4677, 0.703], ["Be", 0.2566, 0.9957, 0.9646], ["Be", 0.1976, 0.5554, 0.6108], ["Be", 0.7208, 0.4725, 0.0331], ["Be", 0.794, 0.8667, 0.0067], ["O", 0.6548, 0.7441, 0.3304], ["Be", 0.6267, 0.776, 0.8762], ["Be", 0.5819, 0.1975, 0.5754], ["O", 0.5695, 0.6661, 0.8084], ["O", 0.5242, 0.9151, 0.4465], ["O", 0.1057, 0.694, 0.3521], ["O", 0.6653, 0.7182, 0.5749], ["Be", 0.6489, 0.6737, 0.203], ["Be", 0.2952, 0.9076, 0.4822], ["O", 0.2515, 0.3146, 0.0954], ["Be", 0.0223, 0.8214, 0.0953], ["N", 0.7672, 0.8194, 0.8684], ["O", 0.4748, 0.2958, 0.9306], ["O", 0.4304, 0.6632, 0.6454], ["O", 0.9584, 0.463, 0.784], ["O", 0.2993, 0.706, 0.1842], ["O", 0.6612, 0.1612, 0.2081], ["O", 0.4782, 0.0823, 0.0808], ["Be", 0.4738, 0.2284, 0.8], ["O", 0.588, 0.2517, 0.7219], ["Be", 0.0794, 0.9669, 0.4951], ["Ti", 0.053, 0.6088, 0.0174], ["Be", 0.1448, 0.1927, 0.0305], ["O", 0.1591, 0.4834, 0.919], ["O", 0.3104, 0.6686, 0.8699], ["Be", 0.162, 0.3152, 0.6323], ["Be", 0.6003, 0.0493, 0.1494], ["O", 0.3527, 0.4764, 0.2837], ["O", 0.3413, 0.9264, 0.6143], ["Be", 0.8261, 0.6651, 0.0885], ["Be", 0.1709, 0.9882, 0.1589], ["O", 0.1267, 0.6717, 0.6119], ["O", 0.2015, 0.0888, 0.7138], ["O", 0.8449, 0.1574, 0.0294], ["O", 0.0956, 0.0873, 0.1041], ["Be", 0.0748, 0.1336, 0.7461], ["Be", 0.773, 0.4721, 0.2562], ["O", 0.0279, 0.1074, 0.5115], ["Be", 0.8619, 0.129, 0.7961], ["Be", 0.6174, 0.538, 0.818], ["O", 0.3431, 0.2661, 0.7407], ["Be", 0.353, 0.4056, 0.1584], ["O", 0.4405, 0.0875, 0.8142], ["N", 0.9744, 0.042, 0.7979], ["O", 0.1996, 0.4448, 0.6879], ["Be", 0.6243, 0.6805, 0.4484], ["N", 0.5631, 0.8833, 0.7235], ["N", 0.2907, 0.9393, 0.0938], ["Be", 0.3483, 0.4048, 0.7205], ["Ti", 0.9103, 0.0812, 0.3886], ["O", 0.3762, 0.5061, 0.0432], ["Be", 0.296, 0.1451, 0.7993], ["Be", 0.9293, 0.329, 0.6916], ["O", 0.2559, 0.139, 0.9459], ["Be", 0.4191, 0.6304, 0.7833], ["O", 0.2885, 0.7793, 0.4295], ["Be", 0.7251, 0.2911, 0.3838], ["O", 0.704, 0.9855, 0.0572], ["O", 0.889, 0.6152, 0.9454], ["N", 0.2711, 0.9056, 0.8455], ["O", 0.6158, 0.4859, 0.946], ["Be", 0.7503, 0.9887, 0.5554], ["O", 0.8187, 0.9012, 0.643], ["N", 0.0735, 0.4985, 0.1302], ["O", 0.5323, 0.8477, 0.9659], ["O", 0.4524, 0.1482, 0.5506], ["Be", 0.2567, 0.4726, 0.3824], ["Be", 0.2336, 0.8083, 0.1172], ["Be", 0.247, 0.7307, 0.307], ["O", 0.989, 0.9152, 0.3996], ["O", 0.7207, 0.7652, 0.0979], ["O", 0.8821, 0.4867, 0.3424], ["Ti", 0.3936, 0.218, 0.0422], ["Be", 0.7895, 0.1314, 0.1626], ["Be", 0.5573, 0.7335, 0.6726], ["O", 0.1206, 0.4458, 0.3661], ["O", 0.0473, 0.2873, 0.9938], ["Be", 0.4785, 0.4426, 0.9456], ["Be", 0.1357, 0.3914, 0.0387], ["Be", 0.1708, 0.131, 0.4985], ["Be", 0.7489, 0.0741, 0.9643], ["O", 0.6574, 0.0775, 0.6096], ["O", 0.4199, 0.3928, 0.5901], ["O", 0.1422, 0.7555, 0.0103], ["Be", 0.3978, 0.6145, 0.1363], ["Be", 0.9774, 0.9223, 0.88], ["Be", 0.0989, 0.422, 0.7973], ["Ti", 0.5674, 0.4447, 0.5562], ["O", 0.2282, 0.2528, 0.529], ["O", 0.0054, 0.7994, 0.8097], ["Be", 0.8849, 0.4821, 0.8988], ["O", 0.2734, 0.5636, 0.4912], ["Be", 0.9089, 0.2806, 0.998], ["O", 0.8686, 0.6611, 0.6876], ["Be", 0.5807, 0.8627, 0.3287], ["Be", 0.6164, 0.8637, 0.0813], ["O", 0.2117, 0.0082, 0.4435], ["Be", 0.7011, 0.3361, 0.7336], ["Be", 0.9605, 0.0511, 0.096], ["Ti", 0.448, 0.9269, 0.8425], ["N", 0.8163, 0.2496, 0.7383], ["O", 0.7527, 0.5562, 0.1492], ["Be", 0.9582, 0.9456, 0.6871], ["O", 0.86, 0.258, 0.3993], ["Be", 0.4791, 0.5395, 0.3081], ["O", 0.7739, 0.0188, 0.4276], ["Be", 0.8774, 0.7263, 0.8231], ["N", 0.5296, 0.5639, 0.4444], ["Be", 0.1878, 0.6916, 0.4835], ["O", 0.896, 0.0693, 0.2216], ["O", 0.8304, 0.395, 0.987], ["O", 0.0653, 0.2761, 0.7234], ["Ti", 0.4947, 0.9852, 0.5872], ["O", 0.9566, 0.7039, 0.1404], ["O", 0.6345, 0.3027, 0.4925], ["O", 0.9225, 0.423, 0.575], ["Be", 0.3593, 0.2471, 0.5869]]}, "run_times": ["r²SCAN and HSE06 on the channel's crystal in our DFT code (4 atoms): 11 s on 16 vCPUs (Intel Xeon).", "melt, quench and vibrations of the glass with PET-MAD, 6 runs (145 atoms): 2,854 to 3,184 s each on 4 vCPUs (AMD EPYC).", "r²SCAN relaxation of the glass in our DFT code, 6 runs (145 atoms): 162 to 1,066 s each on 16 vCPUs (Intel Xeon).", "levels of the glass in our DFT code, once with HSE06 and twice with dielectric-dependent PBE0, 6 runs (145 atoms): 240 to 420 s each on 16 vCPUs (Intel Xeon).", "melt and quench of the insulator on the channel with PET-MAD, 10 runs (320 atoms): 1,504 to 1,924 s each on 16 vCPUs (AMD EPYC).", "r²SCAN relaxation of the stack in our DFT code, 10 runs (410 atoms): 298 to 1,055 s each on 16 vCPUs (Intel Xeon)."]}